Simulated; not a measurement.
{"fragment": "CCHCHCCCH2CH2CO", "formula": "C8H6O", "face": "Ru(0001)", "about": "Part of a network of reactions for the thermal atomic layer deposition of Ru on itself. The slab was cut from the crystal at rev-vdW-DF2's lattice (a = 2.711, c = 4.276 Å), and is 6.4 Å thick, with its lowest 50% of atoms held. In rev-vdW-DF2's tests of this slab with Cl, CO and an adatom, a finer k-mesh than the energies' moved an energy of adsorption by up to 0.01 eV (0.5%), a wider cell (where the site was the same) by 0.01 eV (0.6%), and more held layers by 0.07 eV (3.3%), where the percentages are of those energies' mean size.", "method": "Plane-wave PAW DFT. rev-vdW-DF2 made the structures and vibrations, from starts that learned potentials proposed, and r²SCAN+rVV10, optB88-vdW and RPBE are single points on those structures. optB88-vdW is close kin to rev-vdW-DF2, so their agreement shows little, and RPBE has no dispersion, so it binds large fragments too weakly. A star marks what is adsorbed. Each fragment is alone in its cell on a clean face, where a film that grows is crowded and rough. Energies are electronic, with no zero-point energy unless they say so. The slab is Ru64, with its lowest 32 atoms held, in a cell of 1.02 nm² by 22.5 Å, with a dipole correction. Its k-mesh is 2×2 shifted for structures and 3×3 shifted for energies, which are extrapolated from a Gaussian smearing of 0.2 eV. Each energy had a search for lower electronic states. rev-vdW-DF2's also tested for a magnet, and the other methods have spin only where it found one. Free molecules and solids were relaxed in rev-vdW-DF2 too, in cells and meshes of their own, and each method has one cutoff for them and the slab. Atoms count as bonded within 1.22 times the sum of their covalent radii plus 0.1 Å, and hollows of different stacking aren't told apart. Wavenumbers are with the slab held still, so by the reduced mass the stretch of a bond to one of its atoms is too low, by up to about half where that atom is much the lighter.", "search": "The learned potential PET-MAD relaxed 112 starts, which were made by docking it at random sites. It then tried 96 changes to the lowest. Another learned potential relaxed 144 more starts. DFT relaxed 5 of the proposed structures.", "known_errors": ["Against 9 binding energies of H, O and small molecules on Ru, Rh and Ir, derived from measurements, the mean absolute error was 0.33 eV (29% of the mean size) in rev-vdW-DF2, 0.49 (43%) in r²SCAN+rVV10, 0.33 (29%) in optB88-vdW and 0.29 (25%) in RPBE. In rev-vdW-DF2, all of them were too strong. RPBE's error is mostly that of NH₃ and two alkanes, which it binds too weakly or not at all. In rev-vdW-DF2, 7 differences between them of over 0.2 eV (0.61 on average) were 25% off, and 100% had the right sign. So rev-vdW-DF2 missed our pass mark (0.2 eV and 25%, with differences under 50% off and 85% right in sign). Trends between faces are barely tested. No measured case had a halogen, a precursor or a large ligand, or was on Mo or a compound.", "A random 75 early fragments were searched again, about three times as hard and from another seed. In rev-vdW-DF2 that found a state over 0.1 eV lower (3% of a mean formation energy) in 6 of them, by at most 0.8 eV. The larger ones among them had had about 50 to 65 starts on PET-MAD, where later ones have 112."], "first_starts_that_became_something_else_on_PET-MAD": {"cyclo[C(O)CH(CHC)CCCH2CH2]*": 4, "cyclo[CCH(CCCH2CH2CO)CH]*": 3, "cyclo[C(CHCHC)C(O)CH2CH2C]*": 2, "CHCH(C)CCCH2CH2CO*": 1, "others": 2}, "formation_energy_eV": {"reaction": "8 CH4(g) + H2O(g) → CCHCHCCCH2CH2CO* + 14 H2(g)", "rev-vdW-DF2": 6.88, "r²SCAN+rVV10": 7.74, "optB88-vdW": 7.1, "RPBE": 10.05, "range": "3.17 eV, 40% of their mean size (0.86 eV without RPBE)", "signs": "agree"}, "in_rev-vdW-DF2": {"bonded": "C to 3 Ru (×3); C to 1 Ru (×3); O to 1 Ru", "bonds_to_the_slab_Å": {"C1–Ru(s)": [2.0, 2.04, 2.06], "C2–Ru(s)": [2.29], "C4–Ru(s)": [2.27], "C6–Ru(s)": [2.08, 2.14, 2.15], "C7–Ru(s)": [2.17, 2.19, 2.25], "C14–Ru(s)": [2.0], "O15–Ru(s)": [2.14]}, "own_bonds_Å": {"C1–C2": 1.43, "C2–C4": 1.47, "C4–C6": 1.46, "C6–C7": 1.45, "C7–C8": 1.52, "C8–C11": 1.53, "C11–C14": 1.51, "C14–O15": 1.27}, "bader_charge_e": -1.52, "bader_charges_e": {"C1": -0.5, "C2": -0.08, "C4": -0.08, "C6": -0.39, "C7": -0.3, "C8": 0.07, "C11": 0.03, "C14": 0.6, "O15": -1.08}, "work_function_eV": {"clean": 5.3, "with_it": 4.33}, "d_band_centre_of_the_bonded_atoms_when_clean_eV": -1.46, "largest_move_of_a_slab_atom_Å": 0.24, "wavenumbers_cm-1": "74 106 144 173 230 254 301 349 352 360 377 408 448 510 515 568 572 625 701 740 761 813 833 933 957 974 1030 1058 1111 1126 1194 1204 1244 1251 1284 1312 1396 1403 1409 2920 2930 2959 2986 3041 3060", "poses_and_their_eV_above_it_on_the_structures_mesh": [["C to 3 Ru (×3); C to 1 Ru (×3); O to 1 Ru", 0.0], ["C to 3 Ru; C to 1 Ru (×2); C to 2 Ru (×2); O to 1 Ru", 0.04], ["C to 3 Ru; C to 1 Ru; C to 2 Ru (×3); O to 1 Ru", 0.05], ["C to 3 Ru; C to 1 Ru (×3); C to 2 Ru (×2); O to 1 Ru", 0.2], ["C to 3 Ru; C to 2 Ru (×3); O to 1 Ru", 0.26]], "structure_Å": "C1 0.00 0.00 1.30; C2 -0.58 0.99 2.16; H3 -0.01 1.54 2.91; C4 -2.05 1.04 2.18; H5 -2.58 1.62 2.94; C6 -2.67 -0.06 1.45; C7 -2.72 -1.49 1.67; C8 -2.67 -1.97 3.10; H9 -1.93 -1.38 3.67; H10 -3.66 -1.76 3.55; C11 -2.38 -3.47 3.19; H12 -1.29 -3.65 3.17; H13 -2.79 -3.94 4.10; C14 -2.94 -4.13 1.95; O15 -3.59 -5.22 2.07; Ru(s) -0.05 1.61 0.02; Ru(s) 1.38 -0.80 0.10; Ru(s) -1.36 -0.88 0.06; Ru(s) -2.75 1.59 0.08; Ru(s) -4.16 -0.81 0.07; Ru(s) -2.79 -3.12 0.23; Ru(s) -4.10 -5.50 0.01"}, "run_times": ["a search for a fragment's poses with the learned potential PET-MAD (79 atoms): 700 s on 16 vCPUs (AMD EPYC).", "relaxations with a learned potential, and not DFT (79 atoms): 38 s on one shared H100.", "rev-vdW-DF2 relaxation of a slab, 6 runs (64 to 79 atoms): 29 to 273 s each on 16 vCPUs (AMD EPYC, Intel Xeon).", "rev-vdW-DF2 single point on a slab, with a search for lower electronic states, 4 runs (64 to 79 atoms): 16 to 335 s each on 16 vCPUs (AMD EPYC, Intel Xeon).", "r²SCAN+rVV10 single point on a slab, with a search for lower electronic states, 2 runs (64 to 79 atoms): 130 to 508 s each on 16 vCPUs (AMD EPYC, Intel Xeon).", "optB88-vdW single point on a slab, with a search for lower electronic states, 2 runs (64 to 79 atoms): 32 to 49 s each on 16 vCPUs (AMD EPYC).", "RPBE single point on a slab, with a search for lower electronic states, 2 runs (64 to 79 atoms): 24 to 78 s each on 16 vCPUs (AMD EPYC, Intel Xeon).", "rev-vdW-DF2 force constants of an adsorbate by finite differences in the DFT code, 3 runs (79 atoms): 409 to 1,324 s each on 16 vCPUs (AMD EPYC, Intel Xeon)."]}